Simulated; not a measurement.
{"formula": "LuRuGe", "space_group": "Pnma", "property": "relaxed structure and formation energy", "method": {"name": "r²SCAN", "program": "dft", "known_error": "On alloys and other crystals with few anions or none in our tests, it missed measured formation enthalpies by 0.05 eV per atom and volumes by 1.5% on average. Its competing phases and elements may have used any of our builds. Put on one zero, their energies agreed within 0.13 meV per atom in nine of ten, but about one magnetic run in fifty ended in another state."}, "notes": ["A learned potential took the relaxation's first steps, and DFT finished it. No distortion of lower symmetry was looked for, except any that an order of spins or orbitals brings, so the crystal may be unstable against one.", "The hull is built from a list of measured and predicted phases of these elements, in the same method. Most of those were relaxed by a learned potential and then loosely by DFT, which in a few left the potential's cell as it was.", "In our tests the cohesive energies of 22 transition metals missed by 0.4 eV per atom on average, and a compound carries its elements' errors in proportion.", "The states at the Fermi level are averaged over about 0.1 eV.", "The formation energy is relative to hcp Lu (ferromagnetic in r²SCAN, unlike the real metal; the moments lower that metal by about 25 meV per Lu atom), hcp Ru and diamond Ge.", "A real form can lie above another if it is made at high pressure or temperature. DFT can also misrank two forms, as r²SCAN puts rutile above anatase, and hcp Co above bcc."], "values": {"formation_energy_eV_per_atom": -0.759, "energy_above_hull_meV_per_atom": 33, "cohesive_energy_eV_per_atom": 5.59, "band_gap_eV": 0.0, "states_at_fermi_level_per_eV_per_atom": 0.77, "unenhanced_sommerfeld_coefficient_mJ_per_K2_per_mol_of_atoms": 1.82, "density_g_per_cm3": 10.84, "volume_Å3_per_atom": 17.8, "magnetic_order": "none", "dimensions_of_bonding": 3, "is_polar": false, "nearest_neighbours_Å": {"Ru–Ge": 2.5, "Lu–Ru": 2.89}, "neighbours": {"Lu": "6 Ru (4 at 2.89 to 2.98 and 2 at 3.38 Å), 6 Ge (4 at 2.98, 1 at 3.00 and 1 at 3.30 Å) and 4 Lu (2 at 3.50 and 2 at 3.54 Å)", "Ru": "4 Ge (2 at 2.50, 1 at 2.52 and 1 at 2.56 Å), 6 Lu (4 at 2.89 to 2.98 and 2 at 3.38 Å) and 2 Ru at 3.17 Å", "Ge": "4 Ru (2 at 2.50, 1 at 2.52 and 1 at 2.56 Å) and 6 Lu (4 at 2.98, 1 at 3.00 and 1 at 3.30 Å)"}, "shortest_distances_of_other_pairs_Å": {"Ge–Ge": 3.89}, "lowest_mixture_of_other_formulas": [{"formula": "Lu3Ru2Ge3", "space_group": "Cmcm", "share_of_atoms": 0.635, "formation_energy_eV_per_atom": -0.823, "structure_is_from": "the Materials Project"}, {"formula": "Lu4Ru7Ge6", "space_group": "Im-3m", "share_of_atoms": 0.27, "formation_energy_eV_per_atom": -0.65, "structure_is_from": "the Materials Project"}, {"formula": "LuRu2", "space_group": "P6_3/mmc", "share_of_atoms": 0.095, "formation_energy_eV_per_atom": -0.393, "structure_is_from": "the Materials Project"}], "energy_above_that_mixture_meV_per_atom": -24}, "measured": ["Measured at an unlisted temperature: a = 6.871 Å, b = 4.259 Å and c = 7.305 Å (Journal of Alloys and Compounds 296, 4, 2000; COD 1521568). The relaxed volume is 0.1% smaller. In the measured cell, the relaxed fractional coordinates put every atom within 0.03 Å of its measured place.", "Measured: volume 17.81 Å³/atom (diffraction)."], "structure": {"cell": {"a": 6.881, "b": 4.314, "c": 7.196}, "sites": [["Lu", "4c", 0.0082, 0.25, 0.1917], ["Ru", "4c", 0.3436, 0.25, 0.9389], ["Ge", "4c", 0.206, 0.25, 0.6087]], "relaxed_in": "r²SCAN", "before_relaxation": {"source": "a measured one from the Crystallography Open Database", "space_group": "Pnma", "cell": {"a": 6.871, "b": 4.259, "c": 7.305}, "sites": [["Lu", "4c", 0.005, 0.25, 0.191], ["Ru", "4c", 0.342, 0.25, 0.938], ["Ge", "4c", 0.206, 0.25, 0.612]]}}, "notes_on_the_results": {"notes": ["The crystal lies 33 meV per atom above another structure of this formula, one built by analogy with a form of ScRuGe, in space group P-62m. That structure has a formation energy of −0.792 eV per atom and 17.3 Å³ per atom, and is listed with 9 atoms in its primitive cell. On its own mesh of k-points, that structure's gap is zero in r²SCAN.", "The relaxed crystal is itself among the listed phases, one from the Materials Project, and the Materials Project or the COD lists a sample in its space group.", "No lower state came from starting with parallel or opposed spins."]}, "run_times": {"relaxation_and_ground_state": ["r²SCAN single point, 9 runs (12 atoms): from 14 s (160 k-points, light settings) to 39 s (160 k-points, spin-polarised, light settings) on 4 vCPUs (AMD EPYC), summing to 3.8 min.", "r²SCAN single point, 3 runs (spin-polarised, light settings): from 11 s (12 atoms, 160 k-points) to 26 s (24 atoms, 72 k-points) on 16 vCPUs (AMD EPYC), summing to 62 s.", "r²SCAN relaxation, 2 runs (12 atoms): 16 s (200 k-points, 7 steps) and 23 s (400 k-points, 6 steps) on 16 vCPUs (AMD EPYC).", "r²SCAN single point with band energies (12 atoms, 224 k-points, bands at 198 k-points): 20 s on 16 vCPUs (AMD EPYC).", "Together these used 48 vCPU-minutes."]}}